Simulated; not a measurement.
{"formula": "BaAg2GeSe3S", "space_group": "P1", "property": "Raman spectrum", "method": {"name": "harmonic modes at Γ, from force constants by displacements in r²SCAN+rVV10, and Born charges and Raman tensors by perturbation theory in r²SCAN, with Placzek's formula for a powder's areas at 532 nm and 300 K, off resonance", "program": "The DFT code, with our own scripts for the modes, their symmetries and their areas", "known_error": "In our tests on 40 insulators, half of 110 measured Raman lines were met within 1.4%, and nine in ten within 7%."}, "notes": ["Strongest means of largest area. Widths aren't calculated, and a narrow line may stand taller.", "Only a few kinds of bond are examined in naming a mode's motion, so it may also stretch others.", "Stability away from Γ wasn't calculated.", "The remaining notes are on the crystal's structure and ground state.", "r²SCAN+rVV10 puts Cu's and Ag's filled d levels too high, so such a compound's gap is typically 0.6 to 1.1 eV too narrow, and can close."], "caution": "Some of these results are doubtful; see the notes after them.", "structure": {"cell": {"a": 6.412, "b": 6.456, "c": 6.472, "alpha": 112.32, "beta": 114.46, "gamma": 101.35}, "sites": [["Ag", "1a", 0, 0, 0], ["Ag", "1a", 0.3587, 0.3601, 0.9683], ["Ba", "1a", 0.1812, 0.6716, 0.4926], ["Ge", "1a", 0.6652, 0.178, 0.4909], ["Se", "1a", 0.0225, 0.5324, 0.8766], ["Se", "1a", 0.6435, 0.1465, 0.1062], ["Se", "1a", 0.7098, 0.8253, 0.4944], ["S", "1a", 0.3199, 0.1973, 0.4829]], "relaxed_in": "r²SCAN+rVV10", "starting_structure": "a calculated one from the Open Quantum Materials Database"}, "values": {"lines_allowed_by_symmetry": 21, "strongest_line_cm-1": null, "strongest_line_percent_of_area": null, "strongest_line_efficiency_1e-9_per_cm_per_sr": null, "total_efficiency_1e-9_per_cm_per_sr": null, "lines": [{"frequency_cm-1": 36, "symmetry": "A", "area_percent_of_strongest": null, "kinetic_energy_and_motion": "Ag 38%, Ba 35%, Se 26%"}, {"frequency_cm-1": 43, "symmetry": "A", "area_percent_of_strongest": null, "kinetic_energy_and_motion": "Ag 50%, Ba 23%, Se 23%"}, {"frequency_cm-1": 48, "symmetry": "A", "area_percent_of_strongest": null, "kinetic_energy_and_motion": "Ag 59%, Ba 22%"}, {"frequency_cm-1": 52, "symmetry": "A", "area_percent_of_strongest": null, "kinetic_energy_and_motion": "Ag 92%"}, {"frequency_cm-1": 53, "symmetry": "A", "area_percent_of_strongest": null, "kinetic_energy_and_motion": "Ag 73%"}, {"frequency_cm-1": 70, "symmetry": "A", "area_percent_of_strongest": null, "kinetic_energy_and_motion": "Ag 52%, Se 24%, Ba 15%"}, {"frequency_cm-1": 88, "symmetry": "A", "area_percent_of_strongest": null, "kinetic_energy_and_motion": "Ag 33%, Se 30%, Ge 19%"}, {"frequency_cm-1": 98, "symmetry": "A", "area_percent_of_strongest": null, "kinetic_energy_and_motion": "Ba 43%, Se 26%, Ge 20%"}, {"frequency_cm-1": 114, "symmetry": "A", "area_percent_of_strongest": null, "kinetic_energy_and_motion": "Se 52%, Ba 38%"}, {"frequency_cm-1": 119, "symmetry": "A", "area_percent_of_strongest": null, "kinetic_energy_and_motion": "Se 81%, Ba 17%"}, {"frequency_cm-1": 127, "symmetry": "A", "area_percent_of_strongest": null, "kinetic_energy_and_motion": "Se 58%, Ge 16%"}, {"frequency_cm-1": 137, "symmetry": "A", "area_percent_of_strongest": null, "kinetic_energy_and_motion": "Se 50%, S 21%, Ge 16%"}, {"frequency_cm-1": 148, "symmetry": "A", "area_percent_of_strongest": null, "kinetic_energy_and_motion": "Se 84%"}, {"frequency_cm-1": 157, "symmetry": "A", "area_percent_of_strongest": null, "kinetic_energy_and_motion": "Se 69%, Ag 18%"}, {"frequency_cm-1": 173, "symmetry": "A", "area_percent_of_strongest": null, "kinetic_energy_and_motion": "S 57%, Se 28%"}, {"frequency_cm-1": 195, "symmetry": "A", "area_percent_of_strongest": null, "kinetic_energy_and_motion": "Se 53%, Ag 42%"}, {"frequency_cm-1": 226, "symmetry": "A", "area_percent_of_strongest": null, "kinetic_energy_and_motion": "Se 73%, Ge 15%; stretches Ge–Se"}, {"frequency_cm-1": 242, "symmetry": "A", "area_percent_of_strongest": null, "kinetic_energy_and_motion": "S 77%"}, {"frequency_cm-1": 273, "symmetry": "A", "area_percent_of_strongest": null, "kinetic_energy_and_motion": "Ge 58%, Se 42%; stretches Ge–Se"}, {"frequency_cm-1": 278, "symmetry": "A", "area_percent_of_strongest": null, "kinetic_energy_and_motion": "Ge 56%, Se 43%; stretches Ge–Se"}, {"frequency_cm-1": 373, "symmetry": "A", "area_percent_of_strongest": null, "kinetic_energy_and_motion": "S 72%, Ge 27%; stretches Ge–S"}], "optical_modes_by_where_symmetry_allows_them": {"Raman and infrared": "21A"}, "mean_electronic_permittivity": 6.82}, "ground_state": {"method": "r²SCAN+rVV10", "program": "dft", "energy_above_hull_meV_per_atom": 3, "magnetic_order": "none"}, "notes_on_the_results": {"notes": ["In r²SCAN+rVV10 the least direct gap is only 0.57 eV, under our limit of 0.7 eV, below which a response of third order depends strongly on the gap, and may not be converged. So the lines' areas are unsettled, and nothing that rests on them counts as a value.", "Its lines under 50 cm⁻¹ aren't counted among the strongest, in the shares or in the efficiencies. They lie close to the laser's own line, and their areas go nearly as the inverse square of an unsure frequency. As calculated, and in percent of the strongest line above 50 cm⁻¹, those areas are 6 at 36, 8 at 43 and 9 at 48 cm⁻¹.", "By the unsettled areas, the line of largest area above 50 cm⁻¹, at 226 cm⁻¹ and of symmetry A, has an efficiency of 4251 × 10⁻⁹ per cm and steradian, and 41% of the area of all the transverse lines above 50 cm⁻¹. Together, they have 10389 × 10⁻⁹ per cm and steradian.", "In the vibration at 226 cm⁻¹, with the largest move of an atom taken as 0.1 Å, the first-order changes of length include +0.11 to +0.13 Å for Ge–Se (2.36 Å long), −0.08 to +0.04 Å for Ag–S (2.50 to 2.79 Å long, and changing most at 2.79), −0.04 to −0.01 Å for Ag–Se (2.57 to 2.98 Å long, and changing most at 2.87), −0.06 to +0.01 Å for Ba–Se (3.33 to 3.38 Å long, and changing most at 3.37) and −0.04 to 0.00 Å for Ba–S (3.34 to 3.37 Å long, and changing most at 3.34).", "For the three strongest lines above 50 cm⁻¹ by the unsettled areas, the sites with at least 15% of the kinetic energy are: Se2 (25%), Se1 (24%), Se3 (24%) and Ge (15%) in the A line at 226 cm⁻¹; Ag1 (39%) and Ag2 (34%) in the A line at 53 cm⁻¹; Ag1 (56%) and Ag2 (36%) in the A line at 52 cm⁻¹. An element's sites are numbered in the structure's order.", "With a least direct gap of only 0.57 eV in r²SCAN+rVV10, the Raman strengths are rough, and in our test a gap of 1.2 eV gave ZnO the wrong strongest line. They grow fast as a gap narrows, so any error in the gap shows in them, and a laser of 2.33 eV that is near the real gap, or above it, gives other strengths, by resonance.", "Polar modes are given at their transverse frequencies, with only the Raman area that is scattered within about 15 cm⁻¹ of those. Their longitudinal and oblique waves scatter at other frequencies, up to 389 cm⁻¹, and are left out of the lines, the total and the shares."]}, "run_times": {"this_property": ["r²SCAN+rVV10 finite-difference Γ-point phonons with their ground state (8 atoms, 6×6×6 k-mesh): 5.7 min on 16 vCPUs (AMD EPYC).", "r²SCAN DFPT permittivity and Born charges with their ground state (8 atoms, 6×6×6 k-mesh, further k-points of its own for the field's response): 3.8 min on 16 vCPUs (AMD EPYC).", "r²SCAN DFPT Raman tensors and χ⁽²⁾ with their ground state (8 atoms, 4×4×4 k-mesh, 7×7×7 k-mesh for the density and further k-points of its own for the field's response): 28 min on 16 vCPUs (Intel Xeon).", "Together these used 9.9 vCPU-hours."]}}